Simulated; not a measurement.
{"formula": "Sr2CdAs2", "space_group": "Cmc2_1", "property": "effective masses", "method": {"name": "r²SCAN+rVV10 without spin–orbit coupling or phonons, as the bare bands' conductivity masses, averaged over each edge's carriers at 300 K", "program": "The DFT code and BoltzTraP2 26.3.1", "known_error": "In our tests against HSE06 with spin–orbit coupling, r²SCAN's mean masses were 8% off for the electrons of 12 semiconductors and 13% off for the holes of nine, which were mostly too light."}, "notes": ["A carrier's mass is the harmonic mean over directions.", "The distance to the next band is the least at one k-point, among the states within 0.1 eV of the edge."], "caution": "The crystal's structure or ground state is in some doubt; see the notes after the results.", "structure": {"cell": {"a": 4.446, "b": 16.887, "c": 7.595}, "sites": [["Sr", "4a", 0, 0.0344, 0], ["Sr", "4a", 0, 0.203, 0.3416], ["Cd", "4a", 0, 0.4044, 0.1565], ["As", "4a", 0, 0.1752, 0.7485], ["As", "4a", 0, 0.437, 0.7938]], "relaxed_in": "r²SCAN+rVV10", "starting_structure": "a measured one from the Crystallography Open Database"}, "values": {"electron_mass_mₑ": 0.15, "electron_masses_by_direction_mₑ": {"along b": 0.13, "along c": 0.14, "along a": 0.18}, "electron_density_of_states_mass_mₑ": 0.14, "effective_density_of_conduction_states_at_300_K_per_cm3": 1.3e+18, "conduction_bottom_at": "Γ", "distance_to_the_next_conduction_band_eV": 0.81, "hole_mass_mₑ": 0.46, "hole_masses_by_direction_mₑ": {"along a": 0.22, "along b": 0.8, "along c": 1.4}, "hole_density_of_states_mass_mₑ": 0.56, "effective_density_of_valence_states_at_300_K_per_cm3": 1.1e+19, "valence_top_at": "Γ", "distance_to_the_next_valence_band_eV": 0.09}, "ground_state": {"method": "r²SCAN+rVV10", "program": "dft", "energy_above_hull_meV_per_atom": 0, "magnetic_order": "none"}, "notes_on_the_results": {"notes": ["The remaining notes are on the crystal's structure and ground state.", "At its size, the gap in r²SCAN+rVV10 is typically 20 to 40% too narrow, by our tests, and can be under half the real one."]}, "run_times": {"this_property": ["r²SCAN+rVV10 single point with band energies, 6 runs (10 atoms, 80 k-points): from 15 s (bands at 42 k-points) to 25 s (bands at 320 k-points) on 16 vCPUs (AMD EPYC), summing to 2.1 min.", "BoltzTraP2, band interpolation and Boltzmann transport (10 atoms, 5 bands, 301 irreducible k-points): 12 s on 4 vCPUs (Intel Xeon).", "Together these used 34 vCPU-minutes."]}}